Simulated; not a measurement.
{"formula": "MoSe2", "space_group": "P-6m2", "property": "relaxed structure and formation energy", "method": {"name": "r²SCAN+rVV10", "program": "dft", "known_error": "On layered crystals in our tests, it missed measured formation enthalpies by 0.08 eV per atom and volumes by 1.9% on average. Its competing phases and elements may have used any of our builds. Put on one zero, their energies agreed within 0.13 meV per atom in nine of ten, but about one magnetic run in fifty ended in another state."}, "notes": ["A learned potential took the relaxation's first steps, and DFT finished it. No distortion of lower symmetry was looked for, except any that an order of spins or orbitals brings, so the crystal may be unstable against one.", "The hull is built from a list of measured and predicted phases of these elements, in the same method. Most of those were relaxed by a learned potential and then loosely by DFT, which in a few left the potential's cell as it was.", "In our tests the cohesive energies of 22 transition metals missed by 0.4 eV per atom on average, and a compound carries its elements' errors in proportion.", "The formation energy is relative to bcc Mo and trigonal Se.", "The gap in r²SCAN+rVV10 is typically 20 to 30% too narrow, by our tests."], "caution": "Some of these results are doubtful; see the notes after them.", "structure": {"cell": {"a": 3.302, "c": 7.165}, "sites": [["Mo", "1a", 0, 0, 0], ["Se", "2h", "1/3", "2/3", 0.2314]], "relaxed_in": "r²SCAN+rVV10", "before_relaxation": {"source": "a calculated one from the Alexandria database", "space_group": "P-6m2", "cell": {"a": 3.323, "c": 7.616}, "sites": [["Mo", "1a", 0, 0, 0], ["Se", "2h", "1/3", "2/3", 0.2197]]}}, "values": {"formation_energy_eV_per_atom": -0.728, "energy_above_hull_meV_per_atom": 26, "cohesive_energy_eV_per_atom": 4.53, "band_gap_eV": 1.34, "gap_is_direct": false, "least_direct_gap_eV": 1.55, "density_g_per_cm3": 6.23, "volume_Å3_per_atom": 22.56, "magnetic_order": "none", "dimensions_of_bonding": 2, "is_polar": false, "nearest_neighbours_Å": {"Mo–Se": 2.53}, "neighbours": {"Mo": "6 Se at 2.53 Å and 6 Mo at 3.30 Å [MoSe₆ trigonal prism]", "Se": "3 Mo at 2.53 Å"}, "lowest_mixture_of_other_formulas": [{"formula": "Mo5Se8", "space_group": "C2/m", "share_of_atoms": 0.867, "formation_energy_eV_per_atom": -0.593, "structure_is_by_analogy": true}, {"formula": "Se", "share_of_atoms": 0.133}], "energy_above_that_mixture_meV_per_atom": -214}, "measured": ["Measured on MoSe2 (P63/mmc): cohesive energy 4.55 eV per atom (heats of formation).", "Measured on MoSe2 (hexagonal, P63/mmc): density 6.9 g/cm³ (298 K).", "Measured on MoSe2 (2H, P63/mmc): density 6.98 g/cm³.", "Measured on MoSe2 (P63/mmc): formation enthalpy -234.4 kJ/mol (298 K, fluorine combustion calorimetry).", "Measured on MoSe2 (P63/mmc): formation enthalpy -234.4 kJ/mol, or -0.8098 eV/atom (298 K, fluorine combustion calorimetry).", "Measured on MoSe2 (P-6m2): optical gap 1.57 eV (film, 1 layer, 300 K, micro-photoluminescence).", "Measured on MoSe2 (P-6m2): optical gap 1.63 eV (film, 1 layer, 8 K, photoluminescence).", "Measured on MoSe2 (P63/mmc): smallest direct gap 1.42 eV (bulk).", "Measured on MoSe2 (2H, P63/mmc): smallest direct gap 1.6 eV.", "Measured on MoSe2 (P63/mmc): smallest direct gap 1.55 eV (single crystal, 300 K, A exciton transition energy, exciton binding not added, piezoreflectance)."], "notes_on_the_results": {"notes": ["In a separate calculation of its elastic constants at 0 K, a strain lowered the structure's energy, so it came out mechanically unstable. These values are for it undistorted.", "Through its 6 Se, Mo shares edges with 6 Mo.", "The strongest bonds, judged by their lengths, form layers, and the shortest contact between those is Se–Se at 3.85 Å.", "The crystal lies 26 meV per atom above another structure of this formula, one from the Materials Project in space group R3m. That structure has a formation energy of −0.754 eV per atom and 20.7 Å³ per atom, and is listed with 3 atoms in its primitive cell. On its own mesh of k-points, that structure's gap is 1.1 eV in r²SCAN+rVV10.", "Another structure of this formula, one from the Materials Project in space group P6_3/mmc, lies 20 meV per atom below the crystal.", "No moments survive from a start with parallel spins.", "The band gap is indirect, from A to a point near k = (0.18, 0.18, 0). The least direct gap lies at H. Here k is in the reciprocal axes of the conventional cell."]}, "run_times": {"relaxation_and_ground_state": ["The learned potential PET-MAD, first guess at the structure, which DFT may not use (3 atoms): 16 s on 4 vCPUs (Intel Xeon).", "r²SCAN+rVV10 single point (3 atoms, 147 k-points, spin-polarised): 7 s on 4 vCPUs (AMD EPYC).", "r²SCAN+rVV10 relaxation, 2 runs (3 atoms): 8 s (147 k-points, 7 steps) and 10 s (726 k-points, 3 steps) on 4 vCPUs (AMD EPYC).", "r²SCAN+rVV10 single point with band energies, 2 runs (3 atoms, 196 k-points): 6 s (bands at 27 k-points) and 7 s (bands at 93 k-points) on 4 vCPUs (AMD EPYC).", "Together these used 3.6 vCPU-minutes."]}}